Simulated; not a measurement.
{"formula": "BaMgInSn2", "space_group": "I-4m2", "property": "electric field gradients and quadrupole couplings", "method": {"name": "r²SCAN", "program": "dft", "known_error": "In our tests on 74 crystals, 83 quadrupole couplings of various elements lay typically 10% from the measured ones, and within 25% four times in five, though small ones can be far off."}, "notes": ["The gradients are for atoms at rest. Vzz is the tensor's principal value of largest size. A coupling is the size of eQVzz/h, for the isotope's tabulated quadrupole moment Q (Stone, IAEA, INDC(NDS)-0833, 2021).", "Spin–orbit coupling is left out, which can move the gradients at and beside In and Sn. In our tests it moved some heavy elements' by next to nothing, and Bi's in Bi₂Se₃ by over half.", "The remaining notes are on the crystal's structure and ground state.", "r²SCAN puts grey tin, the reference for Sn, about 0.1 eV per atom too far below white tin, the metal (against the real difference in Mehl et al., arXiv:2010.07168). So a metal's formation energy can be about 0.1 eV too high for each Sn atom, as our fit to measured intermetallics also finds, with a wide scatter. That changes its energy above the hull only where elemental Sn is a competing phase."], "caution": "Some of these results are doubtful; see the notes after them.", "structure": {"cell": {"a": 4.786, "c": 13.26}, "sites": [["Ba", "2a", 0, 0, 0], ["Mg", "2c", 0, 0.5, 0.25], ["In", "2d", 0, 0.5, 0.75], ["Sn", "4e", 0, 0, 0.384]], "relaxed_in": "r²SCAN", "starting_structure": "a calculated one from the Alexandria database"}, "values": {"sites": {"Ba": {"Vzz_1e21_V_per_m2": 4.36, "asymmetry": 0.0, "isotope": "137Ba", "quadrupole_coupling_size_MHz": 24.9, "highest_NQR_line_MHz": 12.4}, "Mg": {"Vzz_1e21_V_per_m2": -0.44, "asymmetry": 0.0, "isotope": "25Mg", "quadrupole_coupling_size_MHz": 2.14, "highest_NQR_line_MHz": 0.642}, "In": {"Vzz_1e21_V_per_m2": 1.29, "asymmetry": 0.0, "Vzz_axis": "along c", "isotope": "115In", "quadrupole_coupling_size_MHz": 24.1, "highest_NQR_line_MHz": 4.02}, "Sn": {"Vzz_1e21_V_per_m2": -18.1, "asymmetry": 0.53}}}, "ground_state": {"method": "r²SCAN", "program": "dft", "energy_above_hull_meV_per_atom": 21, "magnetic_order": "none"}, "notes_on_the_results": {"notes": ["At In, a coarser mesh of k-points changes the gradient by 7%.", "By Löwdin's projections, In's p orbital along the axis of Vzz holds 0.69 electrons, and the two across it 0.79 each on average. These counts move charge from anions to cations, so they compare only between sites with like neighbours, and to about 0.03 electron. In our tests an imbalance of under 0.2 electron followed the gradient poorly.", "At Ba, Mg and Sn, a coarser mesh of k-points may change the gradient by up to a quarter, or by 0.04 × 10²¹ V/m² where it is small."]}, "run_times": {"this_property": ["r²SCAN single point with electric field gradients (5 atoms, 3,087 k-points): 10 s on 16 vCPUs (AMD EPYC).", "r²SCAN single point with electric field gradients (5 atoms, 1,200 k-points): 21 s on 4 vCPUs (AMD EPYC).", "r²SCAN single point (5 atoms, 576 k-points): 19 s on 4 vCPUs (AMD EPYC).", "Together these used 5.3 vCPU-minutes."]}}